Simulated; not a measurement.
{"formula": "BaSrTeS", "space_group": "R3m", "property": "second-order optical susceptibility", "method": {"name": "r²SCAN perturbation theory to third order, for the electrons at low frequency with the ions held, on the structure from r²SCAN+rVV10", "program": "The DFT code, with our own scripts for the figures over directions", "known_error": "In our tests on 17 crystals with gaps over 1.5 eV in r²SCAN, a main entry was typically 15% from the one measured with infrared light and at worst 3 times it, in NaNO₂, and small entries were far rougher."}, "notes": ["The response has local fields but no excitons, and keeps r²SCAN's own gap, which is about 2.1 eV on its k-mesh, though a mesh can miss the band edges.", "d is half of χ⁽²⁾, in Voigt's notation with x along a and z along c. Symmetry, and Kleinman's at low frequency, gives the entries that aren't listed, and all change sign in the inverted crystal.", "A powder's d is Kurtz and Perry's root mean square over orientations, which ignores phase matching. The largest d is a size, without its sign.", "Miller's ratio is the powder's d over the cube of the mean linear susceptibility.", "The values leave out spin–orbit coupling.", "The remaining notes are on the crystal's structure and ground state.", "The gap in r²SCAN+rVV10 is typically 20 to 30% too narrow, by our tests.", "With spin–orbit coupling a gap in r²SCAN+rVV10 is usually too narrow, so it needn't be nearer the real one than the gap without."], "structure": {"cell": {"a": 4.596, "c": 22.72}, "sites": [["Ba", "3a", 0, 0, 0], ["Sr", "3a", 0, 0, 0.4846], ["Te", "3a", 0, 0, 0.2372], ["S", "3a", 0, 0, 0.7459]], "relaxed_in": "r²SCAN+rVV10", "starting_structure": "a calculated one from the Alexandria database"}, "values": {"powder_d_pm_per_V": 1.94, "largest_d_with_pump_and_harmonic_polarised_alike_pm_per_V": 2.69, "light_polarised_for_that_d": "at θ = 71° from z and φ = 30° from x", "d_pm_per_V": {"d33": 2.52, "d22": 1.93, "d31": -1.31}, "refractive_indices_for_light_polarised": {"across c": 2.244, "along c": 2.23}, "miller_ratio_pm_per_V": 0.03}, "ground_state": {"method": "r²SCAN+rVV10", "program": "dft", "energy_above_hull_meV_per_atom": 75, "magnetic_order": "none"}, "run_times": {"this_property": ["r²SCAN DFPT Raman tensors and χ⁽²⁾ with their ground state (4 atoms, 5×5×5 k-mesh, 7×7×7 k-mesh for the density and further k-points of its own for the field's response): 85 s on 16 vCPUs (Intel Xeon)."]}}